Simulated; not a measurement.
{"formula": "NaLiIn2I4", "space_group": "P2/m", "property": "spin–orbit splittings at the band edges", "method": {"name": "r²SCAN with spin–orbit coupling", "program": "dft", "known_error": "In our tests on 11 semiconductors with no atom heavier than tellurium, r²SCAN's split-off energies were typically 5% under the measured ones (in Carrier and Wei, arXiv:cond-mat/0403409), while its gaps are usually too narrow, and its spin splittings have had only one test against measurement (Sakano et al., arXiv:1205.3005)."}, "notes": ["The bands, and so the gap, were made self-consistent with spin–orbit coupling, with no atom moved.", "The crystal has an inversion, which with time reversal keeps every level twofold, so no band's spins are split.", "Coordinates of k are in the reciprocal axes of the conventional cell.", "The remaining notes are on the crystal's structure and ground state.", "The gap of a halide in r²SCAN+rVV10 is typically 25 to 35% too narrow, by our tests."], "values": {"r²SCAN_gap_without_the_coupling_eV": 1.84, "r²SCAN_gap_with_the_coupling_eV": 1.75, "valence_top_at": "zone-boundary point k = (0, 0, 0.5)", "conduction_bottom_at": "zone-boundary point k = (0.5, 0.5, −0.5)", "valence_spin_splitting_meV": 0, "valence_spin_splitting_coefficient_α_eV_Å": 0, "conduction_spin_splitting_meV": 0, "conduction_spin_splitting_coefficient_α_eV_Å": 0}, "structure": {"cell": {"a": 7.85, "b": 4.521, "c": 8.351, "beta": 108.12}, "sites": [["Na", "1a", 0, 0, 0], ["Li", "1e", 0.5, 0.5, 0], ["In", "1f", 0, 0.5, 0.5], ["In", "1g", 0.5, 0, 0.5], ["I", "2m", 0.2699, 0, 0.7863], ["I", "2n", 0.2481, 0.5, 0.2179]], "relaxed_in": "r²SCAN+rVV10", "starting_structure": "a calculated one from the Alexandria database"}, "ground_state": {"method": "r²SCAN+rVV10", "program": "dft", "energy_above_hull_meV_per_atom": 54, "magnetic_order": "none"}, "notes_on_the_results": {"notes": ["Without the coupling, neither edge is a threefold level that lies clear of the other bands, so no split-off energy is given."]}, "run_times": {"this_property": ["r²SCAN single point, 2 runs (8 atoms): 9 s (32 k-points) and 22 s (140 k-points) on 4 vCPUs (Intel Xeon).", "r²SCAN single point with band energies (8 atoms, 32 k-points, bands at 97 k-points): 14 s on 16 vCPUs (Intel Xeon).", "r²SCAN single point with band energies (8 atoms, 32 k-points, bands at 21 k-points): 14 s on 4 vCPUs (Intel Xeon).", "r²SCAN+SOC single point with band energies (8 atoms, 32 k-points, with a search for the band edges over many further k-points): 17 s on 16 vCPUs (Intel Xeon).", "Together these used 11 vCPU-minutes."]}}